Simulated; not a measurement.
{"formula": "SrCaAs2", "space_group": "P-62m", "property": "infrared spectrum", "method": {"name": "r²SCAN+rVV10, from the harmonic vibrations at Γ and the Born charges, with the response to a field in r²SCAN", "program": "dft", "known_error": "In our tests of r²SCAN on 200 measured infrared and Raman lines of 41 crystals, half of the frequencies were within 1.6% and nine in ten within 7%, soft ones worst, but no intensity was compared with a measurement."}, "notes": ["By symmetry, the optical modes are 4A1′ + 5E″, seen in Raman spectra alone; 3A2″, seen in infrared spectra alone; 6E′, seen in both Raman and infrared spectra; and A1″ + 3A2′, seen in neither.", "Only a few kinds of bond are examined in naming a mode's motion, so it may also stretch others.", "The lines are at their harmonic, transverse frequencies. Stability away from Γ wasn't calculated. Intensities are areas, averaged over directions and for a mole of the formula as it's written. A relative one has the largest as 100, and is null where symmetry forbids the line. Brackets give the direction of the field that is absorbed. Only the main shares of the kinetic energy are given."], "caution": "Some of these results are doubtful; see the notes after them.", "values": {"infrared_active_lines": 9, "strongest_line_cm-1": 200, "its_intensity_km_per_mol": 259, "total_intensity_km_per_mol": 773, "highest_polar_longitudinal_frequency_cm-1": 237, "lines": [{"frequency_cm-1": 92, "symmetry": "A2″ (∥ c)", "relative_intensity": 0, "raman_active": false, "kinetic_energy": "As 99%", "motion": "shifts As₂ groups"}, {"frequency_cm-1": 97, "symmetry": "A1″", "relative_intensity": null, "raman_active": false, "kinetic_energy": "As 100%", "motion": "shifts As₂ groups"}, {"frequency_cm-1": 98, "symmetry": "E″", "relative_intensity": null, "raman_active": true, "kinetic_energy": "Sr 59%, As 41%"}, {"frequency_cm-1": 105, "symmetry": "E′ (⊥ c)", "relative_intensity": 0, "raman_active": true, "kinetic_energy": "Sr 57%, As 43%"}, {"frequency_cm-1": 105, "symmetry": "E″", "relative_intensity": null, "raman_active": true, "kinetic_energy": "As 97%", "motion": "turns As₂ groups"}, {"frequency_cm-1": 112, "symmetry": "A1′", "relative_intensity": null, "raman_active": true, "kinetic_energy": "Sr 74%"}, {"frequency_cm-1": 115, "symmetry": "A2′", "relative_intensity": null, "raman_active": false, "kinetic_energy": "Sr 80%"}, {"frequency_cm-1": 118, "symmetry": "E″", "relative_intensity": null, "raman_active": true, "kinetic_energy": "As 89%", "motion": "turns As₂ groups"}, {"frequency_cm-1": 122, "symmetry": "E′ (⊥ c)", "relative_intensity": 0, "raman_active": true, "kinetic_energy": "As 79%, Ca 21%", "motion": "shifts As₂ groups"}, {"frequency_cm-1": 138, "symmetry": "E″", "relative_intensity": null, "raman_active": true, "kinetic_energy": "As 61%, Sr 39%", "motion": "turns As₂ groups"}, {"frequency_cm-1": 140, "symmetry": "A2″ (∥ c)", "relative_intensity": 82, "raman_active": false, "kinetic_energy": "Sr 51%, As 44%"}, {"frequency_cm-1": 140, "symmetry": "E′ (⊥ c)", "relative_intensity": 22, "raman_active": true, "kinetic_energy": "Sr 63%, As 21%, Ca 16%"}, {"frequency_cm-1": 164, "symmetry": "E′ (⊥ c)", "relative_intensity": 7, "raman_active": true, "kinetic_energy": "As 53%, Sr 47%"}, {"frequency_cm-1": 165, "symmetry": "E″", "relative_intensity": null, "raman_active": true, "kinetic_energy": "Ca 89%"}, {"frequency_cm-1": 187, "symmetry": "A1′", "relative_intensity": null, "raman_active": true, "kinetic_energy": "As 48%, Ca 29%, Sr 23%"}, {"frequency_cm-1": 189, "symmetry": "E′ (⊥ c)", "relative_intensity": 73, "raman_active": true, "kinetic_energy": "Ca 72%, As 26%"}, {"frequency_cm-1": 197, "symmetry": "A2″ (∥ c)", "relative_intensity": 14, "raman_active": false, "kinetic_energy": "Ca 81%, Sr 17%"}, {"frequency_cm-1": 200, "symmetry": "E′ (⊥ c)", "relative_intensity": 100, "raman_active": true, "kinetic_energy": "Ca 76%, As 23%"}, {"frequency_cm-1": 202, "symmetry": "A2′", "relative_intensity": null, "raman_active": false, "kinetic_energy": "Ca 82%, Sr 16%"}, {"frequency_cm-1": 216, "symmetry": "A1′", "relative_intensity": null, "raman_active": true, "kinetic_energy": "Ca 51%, As 47%"}, {"frequency_cm-1": 239, "symmetry": "A1′", "relative_intensity": null, "raman_active": true, "kinetic_energy": "As 94%", "motion": "stretches As–As"}, {"frequency_cm-1": 240, "symmetry": "A2′", "relative_intensity": null, "raman_active": false, "kinetic_energy": "As 91%", "motion": "stretches As–As"}]}, "structure": {"cell": {"a": 8.027, "c": 6.083}, "sites": [["Sr", "3f", 0.3544, 0, 0], ["Ca", "3g", 0.6856, 0, 0.5], ["As", "2e", 0, 0, 0.2118], ["As", "4h", "1/3", "2/3", 0.2946]], "relaxed_in": "r²SCAN+rVV10", "starting_structure": "a calculated one, made by putting other elements into a structure from the Materials Project or the Crystallography Open Database and relaxing it with the learned potential PET-OMat"}, "ground_state": {"method": "r²SCAN+rVV10", "program": "dft", "energy_above_hull_meV_per_atom": 9, "magnetic_order": "none"}, "notes_on_the_results": {"notes": ["The second strongest line, at 140 cm⁻¹, is 82% as strong as the strongest, so a small error could make them change places.", "The Born charges, as means over directions and each element's atoms, are 2.17 for Sr, 1.96 for Ca and −2.06 for As.", "The remaining notes are on the crystal's structure and ground state.", "The crystal lies 9 meV per atom above another structure of this formula, one from our own calculations in space group P6_3/mmc.", "In r²SCAN+rVV10, a gap as narrow as this crystal's is often half the real one, or less."]}, "run_times": {"this_property": ["r²SCAN+rVV10 finite-difference Γ-point phonons with their ground state (12 atoms, 80 k-points): 62 s on 16 vCPUs (AMD EPYC).", "r²SCAN DFPT permittivity and Born charges with their ground state (12 atoms, 80 k-points, 288-point k-mesh for the density and further k-points of its own for the field's response): 2.0 min on 16 vCPUs (AMD EPYC).", "Together these used 49 vCPU-minutes."]}}